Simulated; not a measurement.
{"formula": "MoO3", "space_group": "Pna2_1", "property": "point defect", "of": {"defect": "F on O's site", "site": ["O", "4a", 0.1987, 0.2867, 0.4594]}, "method": {"name": "DD-RSH-CAM supercell at one k-point, with the atoms held where r²SCAN left them after a search in PBEsol, and corrected for its size", "program": "VASP 6.6.1, with our DFT code for the band gap and the permittivities, and pydefect 0.10.1 for the correction", "known_error": "Seventeen donors' levels were 0.19 eV from measured ones on average, but the six deeper than 0.1 eV were 0.4 off and the worst 1.7."}, "notes": ["Charges from +1 to −1 were calculated, in a supercell of 64 atoms whose images lie 10.6 Å apart. There, at one mean-value k-point, away from Γ, VASP relaxed nine defect structures with PBEsol, and then, with r²SCAN, the best at each charge that the defect held. A relaxation stops, often at its first step in the second functional, once it is predicted to gain under 4 meV more in the first or 8 meV in the second, and that gain is counted. One that runs out of steps may have up to 50 meV left. The size correction (after Kumagai and Oba) uses a static permittivity of 10 to 125 by axis. Of three sites it is on the one that is lowest at a charge of +1, by 0.00 and 0.11 eV in PBEsol. Its other charges were started only there, and on another site its levels may differ.", "VASP then ran DD-RSH-CAM on three of the defect's structures and on the perfect cell, with the atoms held. Those are the states that were stable in r²SCAN or might become so, and the hybrid hasn't tested any other charge. The valence-band top is the perfect cell's highest level, moved by r²SCAN's step from its k-point to the true top, and the gap of 3.9 eV is DD-RSH-CAM's by our DFT code. DD-RSH-CAM's share of exact exchange falls from 100% at short range to 19% at long range, which is the inverse of the crystal's electronic permittivity, and is half way between at 0.4 Å. Where a band edge is made of d levels whose shell isn't full, DD-RSH-CAM's gap can be far too wide: by 1 to 3 eV in the monoxides from MnO to NiO (Liu et al., 2020, J. Phys.: Condens. Matter 32, 015502). In our tests it is 0.7 eV too wide in TiO₂, whose shell is empty, and in LiCoO₂, whose cobalt has no moment, it is 6.5 eV where HSE06 gives 4.2.", "Only the nearest neighbours are listed, so longer bonds may be left out.", "The remaining notes are on the crystal's structure and ground state.", "The gap in r²SCAN is typically 20 to 30% too narrow, by our tests."], "caution": "Some of these results are doubtful; see the notes after them.", "structure": {"cell": {"a": 5.587, "b": 5.423, "c": 7.164}, "sites": [["Mo", "4a", 0.0834, 0.006, 0], ["O", "4a", 0.0083, 0.9309, 0.2479], ["O", "4a", 0.1987, 0.2867, 0.4594], ["O", "4a", 0.2512, 0.7711, 0.5362]], "relaxed_in": "r²SCAN", "starting_structure": "a calculated one from the Alexandria database"}, "values": {"host_band_gap_eV": 3.9, "stable_charges": [1, 0], "further_charges_may_be_stable": true, "transition_levels": [{"charges": "+1/0", "above_valence_band_eV": 3.22, "below_conduction_band_eV": 0.68}]}, "ground_state": {"method": "r²SCAN", "program": "our DFT code", "energy_above_hull_meV_per_atom": 0, "magnetic_order": "none"}, "notes_on_the_results": {"notes": ["As the Fermi level rises through the gap, the defect's charge goes from +1 to 0. (+1/0) lies 3.22 eV above the valence-band top and 0.68 eV below the conduction-band bottom. No negative state was found to be stable in the gap (but no starting structure put a second electron into the first one's distortion).", "Counting from the valence-band top, the study from r²SCAN's energies, in HSE06's gap of 3.1 eV, has (+1/0) at 2.53 eV. That puts (+1/0) 0.55 eV below HSE06's conduction-band bottom. That study's energy at a charge of 0 isn't plain r²SCAN's, whose self-interaction tends to spread a carrier. The trapped electron's energy is taken from its orbital, as calculated in the same structure without that carrier. Not all of that study's levels are settled.", "At a charge of +1, it has 2 Mo at 1.97 to 2.32 Å, where O had 2 Mo at 1.73 to 2.26 Å. At a charge of 0, with one unpaired electron and 53% of the atoms' spin on one Mo, it has 2 Mo at 1.99 to 2.28 Å, where O had 2 Mo at 1.73 to 2.26 Å.", "At a charge of +1, DD-RSH-CAM leaves a force of 1.5 eV/Å, net of any in the perfect cell, on an atom, so that state might gain up to some tenths of an eV by relaxing. With self-interaction taken out, the study in r²SCAN traps an electron 0.55 eV from the conduction-band bottom, at a charge of 0. Methods can differ by half an eV or more on such a carrier, even on one structure.", "At a charge of −1 the extra electrons spread widely from each of the search's usual starting structures that settled in PBEsol, whose conduction band lies too low. So three distorted starting structures were relaxed again at a k-point where that band lies 0.55 eV higher. None gave a settled structure with those electrons localised in the gap. A DX centre isn't ruled out."]}, "run_times": {"this_property": ["Our DFT code, r²SCAN DFPT permittivity and Born charges with their ground state (16 atoms, 72 k-points, further k-points of its own for the field's response): 15 s on 16 vCPUs (AMD EPYC).", "Our DFT code, RPA@r²SCAN dielectric matrix at one q-point with its ground state (16 atoms, 2 k-points, 905 empty bands, 150 eV screening cutoff): 15 s on 16 vCPUs (AMD EPYC).", "Our DFT code, DD-RSH-CAM single point (16 atoms, 54 k-points): 57 s on 16 vCPUs (AMD EPYC).", "Our DFT code, DD-RSH-CAM's screened stand-in single point with band energies (16 atoms, 54 k-points, bands at 3 k-points): 1.8 min on 16 vCPUs (AMD EPYC).", "Our DFT code, r²SCAN single point (16 atoms, 48 k-points): 8 s on 4 vCPUs (AMD EPYC).", "Our DFT code, HSE06 single point with band energies (16 atoms, 54 k-points, bands at 3 k-points): 83 s on 16 vCPUs (AMD EPYC).", "Our DFT code, r²SCAN single point with band energies (16 atoms, 96 k-points, bands at 4 k-points): 16 s on 4 vCPUs (AMD EPYC).", "Our DFT code, r²SCAN DFPT Γ-point phonons, permittivity and Born charges with their ground state (16 atoms, 72 k-points, further k-points of its own for the field's response): 51 s on 16 vCPUs (AMD EPYC).", "Our DFT code, r²SCAN DFPT Γ-point phonons with their ground state (16 atoms, 280 k-points): 91 s on 16 vCPUs (AMD EPYC).", "pydefect, finite-size charge corrections, 13 runs: 2 to 4 s each on 4 vCPUs (AMD EPYC), summing to 36 s.", "Its runs, timed or not, include those on the perfect crystal, and the semilocal search for the defect's structures."]}}